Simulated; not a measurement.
{"formula": "RbCuCl2", "space_group": "R-3m", "property": "Bader charges", "method": {"name": "r²SCAN+rVV10, with Bader's analysis of the density", "program": "our DFT code", "known_error": "In our tests on over 100 crystals, our DFT code's and VASP's mean charges of an element differed by 0.01 e in the median, and by about 0.3 e at most, in perchlorates, where our DFT code's match a calculation with all the electrons."}, "notes": ["A Bader charge is not an oxidation state: in a salt it's usually smaller, and in an alloy it also counts how the atoms share the space.", "Our own script averages the atoms' charges, and gives any maximum of the density on a bond between two like atoms of a non-metal or metalloid to those atoms.", "The remaining notes are on the crystal's structure and ground state.", "r²SCAN binds monovalent Cu in halides too weakly against divalent Cu and the metal, by 0.3 to 0.5 eV for each Cu atom in our tests against measurement. So it makes the real CuCl, CuBr and CuI unstable, and halides with less Cu too stable.", "r²SCAN+rVV10 puts Cu's and Ag's filled d levels too high, so such a compound's gap is typically 1 to 2 eV too narrow, and can close."], "structure": {"cell": {"a": 4.999, "c": 21.493}, "sites": [["Rb", "3a", 0, 0, 0], ["Cu", "3b", 0, 0, 0.5], ["Cl", "6c", 0, 0, 0.4029]], "relaxed_in": "r²SCAN+rVV10", "starting_structure": "a calculated one from the Alexandria database"}, "values": {"mean_charges_e": {"Rb": 0.87, "Cu": 0.53, "Cl": -0.7}, "mean_basin_volumes_Å3": {"Rb": 28.7, "Cu": 25.0, "Cl": 36.3}}, "ground_state": {"method": "r²SCAN+rVV10", "program": "our DFT code", "energy_above_hull_meV_per_atom": 127, "magnetic_order": "none"}, "notes_on_the_results": {"notes": ["The basins leave out 19% of the cell, where the density is under 0.001 electrons per bohr³."]}, "run_times": {"this_property": ["Our DFT code, r²SCAN+rVV10 single point with Bader charges (4 atoms, 256 k-points): 16 s on 4 vCPUs (Intel Xeon)."]}}